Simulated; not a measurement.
{"formula": "Ba2In15Sn2", "space_group": "R-3m", "property": "plasma frequency and Fermi velocity", "method": {"name": "r²SCAN", "program": "The DFT code and BoltzTraP2 26.3.1", "known_error": "In our tests on 28 metals, its plasma frequencies missed the measured ones by 13% in the median and were mostly too high, most of all in the magnets Fe and FeSn, at 1.7 and 2.6 times the measured."}, "notes": ["BoltzTraP2 interpolated the bands from 2317 irreducible k-points. The sums over the Fermi surface are at 300 K, without spin–orbit coupling. The plasma frequency is Drude's, unscreened. All electrons are taken to have one mean free path λ, which isn't calculated. Correlations that make electrons heavier are left out.", "The remaining notes are on the crystal's structure and ground state.", "r²SCAN puts grey tin, the reference for Sn, about 0.1 eV per atom too far below white tin, the metal (against the real difference in Mehl et al., arXiv:2010.07168). So a metal's formation energy can be about 0.1 eV too high for each Sn atom, as our fit to measured intermetallics also finds, with a wide scatter. That changes its energy above the hull only where elemental Sn is a competing phase."], "structure": {"cell": {"a": 10.598, "c": 16.85}, "sites": [["Ba", "6c", 0, 0, 0.3397], ["In", "9d", 0.5, 0, 0.5], ["In", "18f", 0.2871, 0, 0], ["In", "18h", 0.1616, 0.8384, 0.4734], ["Sn", "6c", 0, 0, 0.1084]], "relaxed_in": "r²SCAN", "starting_structure": "a calculated one from the Alexandria database"}, "values": {"plasma_frequency_eV": 3.97, "rms_fermi_velocity_1e5_m_per_s": 6.75, "resistivity_times_mean_free_path_1e-16_ohm_m2": 22.5, "lowest_plasma_frequency_eV": 3.94, "highest_plasma_frequency_eV": 4.04, "resistivity_times_mean_free_path_along_best_axis_1e-16_ohm_m2": 22.3, "resistivity_times_mean_free_path_along_worst_axis_1e-16_ohm_m2": 22.8}, "ground_state": {"method": "r²SCAN", "program": "dft", "energy_above_hull_meV_per_atom": 93, "magnetic_order": "none"}, "notes_on_the_results": {"notes": ["The plasma frequency is 3.94 eV in the ab plane and 4.04 along c, with a root mean square of 3.97. On their own k-mesh, these sums have 0.38 states per eV and atom at the Fermi level.", "The resistivity times λ is 22.3 × 10⁻¹⁶ Ω m² in the ab plane and 22.8 along c, with a harmonic mean of 22.5."]}, "run_times": {"this_property": ["r²SCAN single point with band energies, 12 runs (19 atoms, 108 k-points): from 24 s (bands at 50 k-points) to 4.8 min (bands at 1,159 k-points) on 16 vCPUs, summing to 17 min.", "BoltzTraP2, band interpolation and Boltzmann transport, 6 runs (19 atoms, 9 bands): from 3 s (26 irreducible k-points) to 34 s (2,317 irreducible k-points) on 4 vCPUs (Intel Xeon), summing to 60 s.", "Together these used 4.5 vCPU-hours."]}}